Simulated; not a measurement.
{"material": "amorphous SiO₂/largely crystalline HfO₂ with an oxide layer of 50% Ga and 50% Sc", "family": "dipole layers between amorphous silica and largely crystalline hafnia", "design": {"dopant": "Ga", "codopant": "Sc", "share": 50}, "added_cations_1e14_per_cm2": {"Ga": 3.63, "Sc": 3.63}, "method": "Learned potentials made this structure. NEP89 quenched the two films, and PET-MAD relaxed them, and then, with every mass set to 25 u, melted the middle of the stack at 5000 K, held it at 3200 K for 4.5 ps, cooled it to 1400 K in 9 ps and then to 100 K, and relaxed it. r²SCAN at 500 eV (PAW, Γ point, dipole correction) then relaxed it for up to 12 steps, towards 0.12 eV/Å. Atoms tagged 0 stayed where the potentials put them, and those tagged 2 moved as one body. The undoped stacks' and crystalline oxides' values were calculated beforehand in the DFT code, with the same PAW files. A threshold shift is the vacuum step of a blank, which is the same stack with a layer of HfO₂, less this stack's.", "check_against_measurements": "This method missed its check: for six elements, differences between mean shifts were 0.32 V off, where 0.25 was allowed and predicting no change gives 0.44. That supports a large change's direction, and not its size. The other quantities are unchecked. No measured shift was compared for Ga. Measured with Sc alone, in other stacks: −0.05 V for a whole film of its oxide, with fixed charge taken out (Adachi et al., ECS Transactions 11(4), 157, 2007).", "limits": "There is no silicon channel, gate metal or fixed charge, and the layer was put at the interface by hand. The potentials have no explicit long-range electrostatics. PET-MAD's energies favour large dipoles more than r²SCAN's do, so it probably exaggerates differences between layers. The slab's free faces can set its gap. The melt's height is fixed by an assumed volume for each oxide, which the added thickness mostly repeats.", "note": "This is one small glass. Its step scatters from glass to glass by 0.6 to 1.2 V, depending on the layer, so only the mean of many is a prediction. A state's shares are as the DFT code divides it among the atoms, and another division would give other shares.", "zero_of_the_shifts": "The blank only adds HfO₂ to HfO₂, which should shift nothing, yet its vacuum step lies 0.26 ± 0.05 V from that of the stack with no layer, for an unknown cause. So the zero of these shifts is unsure by about that much, and those from the blank were mostly more negative than the measured ones. This layer's mean shift is negative from the blank and positive from the stack with no layer, so the calculation doesn't show which way it moves a threshold.", "threshold_shift_of_all_cells_V": {"mean": -0.052, "standard_error": 0.061, "cells": 126, "mean_from_the_stack_with_no_layer": 0.207}, "r2SCAN": {"vacuum_step_hafnia_less_silica_eV": -0.123, "slab_gap_eV": 4.103, "highest_filled_state_shares": {"Si": 0.0, "O": 0.95, "Hf": 0.04, "Ga": 0.0, "Sc": 0.0}, "lowest_empty_state_shares": {"Si": 0.22, "O": 0.63, "Hf": 0.05, "Ga": 0.07, "Sc": 0.03}, "threshold_shift_V": -1.405, "largest_force_left_eV_per_angstrom": 0.11, "dopants": {"Ga": {"effective_coordination_number": 4.16, "oxygen_bond_angstrom": 1.863, "share_of_its_oxygens_on_Si": 0.53, "share_of_its_oxygens_on_Hf": 0.4}, "Sc": {"effective_coordination_number": 4.57, "oxygen_bond_angstrom": 2.071, "share_of_its_oxygens_on_Si": 0.33, "share_of_its_oxygens_on_Hf": 0.61}}, "Si_O_Si_bridges": 40, "oxygens_on_one_Si": 15, "O_O_bonds": 0}, "structure_from_the_learned_potentials": {"cell_angstrom": [10.5, 10.5, 29.0], "elements": "Si O O O O O O O O O Si O Si O O Si Si Si O O O O Si O O O O O Si O O Si O O O Si Si O O O O O O O O Si O Si O O Si Si Si O Si Si Si Si O O Si O O Si O O O Si O O Si O O O Hf Hf Hf O O Hf Hf O O O O Hf O O O Hf O O Hf O O O Hf O O Hf Hf Hf O Hf O O O O Hf O Hf O O O Hf Hf O O O O Hf O Hf O Hf O O O O Hf O O O O O O O Hf O O O O Hf Hf O Ga O O Sc Ga O Sc O O O O Sc Sc O Ga O O Ga O", "tags": "10111111100010110000100100100100111111000100100010111111100011001100011121121111111122221112121212122121122122222111212221212212122211211121122211111111111111111111", "positions_angstrom": [[3.945, 4.806, 11.941], [1.604, 3.578, 8.85], [8.829, 1.791, 9.834], [8.598, 4.227, 11.067], [4.823, 3.519, 11.622], [7.903, 9.875, 10.246], [5.913, 0.952, 11.593], [4.317, 6.079, 11.033], [5.337, 9.105, 10.646], [5.848, 6.997, 9.213], [1.526, 3.075, 7.317], [8.261, 9.441, 5.586], [9.069, 2.675, 11.156], [1.726, 1.472, 7.252], [9.725, 6.516, 12.094], [0.009, 7.953, 12.175], [8.939, 3.014, 6.232], [4.393, 4.19, 7.259], [9.164, 0.213, 7.709], [5.529, 4.785, 6.2], [2.785, 9.72, 10.391], [5.599, 0.946, 6.414], [9.341, 0.075, 6.091], [3.807, 1.053, 13.282], [7.541, 5.536, 7.77], [2.897, 3.779, 6.653], [2.315, 7.021, 15.607], [0.413, 10.182, 5.829], [8.28, 0.438, 9.029], [1.152, 7.721, 13.315], [4.138, 5.215, 8.492], [7.196, 8.347, 6.218], [0.222, 5.27, 10.067], [6.816, 9.5, 12.763], [0.541, 0.345, 10.241], [1.23, 1.35, 11.323], [1.303, 9.48, 9.755], [8.659, 2.716, 15.886], [1.435, 9.415, 8.069], [3.192, 10.084, 6.181], [8.231, 4.339, 5.529], [0.334, 2.83, 11.076], [5.116, 2.912, 7.955], [6.744, 0.899, 8.744], [8.41, 6.66, 9.919], [7.1, 5.345, 6.21], [7.702, 2.66, 7.256], [7.386, 6.855, 8.714], [3.506, 7.711, 9.137], [7.171, 6.848, 5.53], [1.279, 4.089, 10.339], [4.406, 6.42, 9.482], [5.038, 4.777, 14.832], [8.778, 2.005, 12.561], [4.09, 9.15, 9.642], [9.326, 5.664, 10.794], [6.57, 9.988, 11.23], [1.708, 10.411, 6.813], [7.702, 8.119, 7.747], [9.097, 1.572, 5.44], [7.02, 3.015, 15.908], [2.365, 4.518, 11.457], [4.488, 10.1, 8.41], [6.295, 1.896, 7.553], [0.592, 8.299, 10.644], [2.651, 1.85, 10.814], [5.653, 8.899, 6.236], [4.717, 10.113, 6.801], [10.487, 3.394, 6.743], [4.329, 5.29, 13.454], [1.417, 8.152, 14.859], [2.355, 9.518, 14.78], [4.658, 5.967, 23.56], [0.803, 5.697, 19.965], [3.417, 6.292, 17.112], [6.096, 9.47, 22.033], [10.439, 2.552, 17.236], [0.154, 8.612, 15.794], [9.519, 9.069, 12.759], [5.456, 0.614, 19.386], [2.669, 8.183, 19.447], [3.283, 1.148, 15.779], [6.501, 2.422, 19.942], [6.294, 9.299, 19.973], [2.216, 5.969, 23.508], [0.846, 2.469, 22.028], [9.908, 9.469, 23.559], [4.982, 0.72, 21.742], [3.146, 6.223, 19.201], [3.981, 2.517, 17.082], [3.706, 9.929, 19.733], [10.23, 7.719, 21.745], [3.7, 9.71, 16.376], [4.983, 7.718, 21.746], [1.165, 7.509, 18.112], [10.232, 4.22, 21.744], [0.158, 9.259, 17.716], [2.216, 2.469, 23.501], [7.694, 7.219, 14.692], [8.762, 4.217, 23.137], [6.099, 2.469, 22.038], [7.304, 4.339, 19.168], [9.908, 5.968, 23.559], [7.315, 7.587, 19.334], [1.034, 9.515, 19.899], [4.982, 4.218, 21.745], [2.257, 0.716, 21.546], [8.283, 10.245, 15.08], [0.847, 5.97, 22.033], [2.216, 9.472, 23.506], [3.51, 4.216, 23.134], [7.467, 2.471, 23.515], [7.51, 4.214, 21.552], [6.293, 3.349, 17.352], [2.066, 4.244, 19.297], [10.034, 6.16, 18.491], [7.509, 0.724, 21.553], [2.064, 10.031, 17.666], [7.509, 7.718, 21.552], [4.657, 9.468, 23.557], [3.51, 0.717, 23.131], [8.65, 5.852, 19.845], [6.096, 5.967, 22.035], [8.911, 3.091, 18.734], [3.511, 7.717, 23.135], [7.466, 9.472, 23.506], [4.97, 0.477, 17.446], [2.26, 4.22, 21.547], [9.193, 8.141, 18.589], [8.761, 7.718, 23.136], [9.91, 2.467, 23.557], [10.23, 0.718, 21.741], [3.447, 4.357, 17.783], [1.938, 2.311, 17.704], [4.657, 2.466, 23.56], [3.866, 2.013, 19.244], [1.05, 2.512, 19.983], [2.142, 0.844, 19.339], [7.467, 5.97, 23.508], [5.157, 6.041, 15.947], [6.142, 5.967, 19.79], [2.259, 7.718, 21.551], [0.847, 9.469, 22.032], [8.762, 0.718, 23.136], [0.981, 0.976, 12.869], [8.14, 8.75, 13.917], [7.355, 0.497, 18.346], [6.75, 8.243, 17.414], [6.848, 10.167, 16.585], [6.99, 6.778, 16.266], [5.356, 9.56, 15.228], [5.634, 0.46, 13.847], [7.922, 5.743, 17.529], [3.931, 8.126, 17.678], [6.375, 1.618, 15.339], [4.069, 3.657, 15.417], [9.365, 1.303, 14.334], [8.548, 1.332, 19.593], [0.52, 1.642, 15.394], [4.256, 1.82, 11.658], [10.127, 0.752, 18.217], [6.583, 4.201, 14.826], [2.134, 0.929, 14.351], [0.534, 4.508, 17.714]]}, "structure_after_r2SCAN": {"cell_angstrom": [10.5, 10.5, 29.0], "elements": "Si O O O O O O O O O Si O Si O O Si Si Si O O O O Si O O O O O Si O O Si O O O Si Si O O O O O O O O Si O Si O O Si Si Si O Si Si Si Si O O Si O O Si O O O Si O O Si O O O Hf Hf Hf O O Hf Hf O O O O Hf O O O Hf O O Hf O O O Hf O O Hf Hf Hf O Hf O O O O Hf O Hf O O O Hf Hf O O O O Hf O Hf O Hf O O O O Hf O O O O O O O Hf O O O O Hf Hf O Ga O O Sc Ga O Sc O O O O Sc Sc O Ga O O Ga O", "tags": "10111111100010110000100100100100111111000100100010111111100011001100011121121111111122221112121212122121122122222111212221212212122211211121122211111111111111111111", "positions_angstrom": [[4.028, 4.749, 11.773], [1.604, 3.578, 8.85], [8.834, 1.796, 9.791], [8.634, 4.188, 11.069], [4.876, 3.548, 11.154], [7.929, 9.817, 10.171], [5.977, 0.953, 11.459], [4.195, 6.144, 10.986], [5.33, 9.098, 10.638], [5.848, 6.997, 9.213], [1.526, 3.075, 7.317], [8.261, 9.441, 5.586], [9.107, 2.635, 11.135], [1.726, 1.472, 7.252], [9.692, 6.534, 12.065], [0.088, 7.902, 12.053], [8.939, 3.014, 6.232], [4.393, 4.19, 7.259], [9.164, 0.213, 7.709], [5.529, 4.785, 6.2], [2.758, 9.672, 10.395], [5.599, 0.946, 6.414], [9.341, 0.075, 6.091], [3.841, 1.123, 12.951], [7.541, 5.536, 7.77], [2.897, 3.779, 6.653], [2.772, 7.001, 15.243], [0.413, 10.182, 5.829], [8.28, 0.438, 9.029], [1.354, 7.557, 13.012], [4.138, 5.215, 8.492], [7.196, 8.347, 6.218], [0.262, 5.261, 10.112], [6.947, 9.522, 12.666], [0.525, 0.322, 10.127], [1.29, 1.313, 11.164], [1.29, 9.447, 9.71], [8.989, 2.455, 15.598], [1.435, 9.415, 8.069], [3.192, 10.084, 6.181], [8.231, 4.339, 5.529], [0.367, 2.788, 11.028], [5.116, 2.912, 7.955], [6.744, 0.899, 8.744], [8.421, 6.618, 9.897], [7.1, 5.345, 6.21], [7.702, 2.66, 7.256], [7.386, 6.855, 8.714], [3.517, 7.741, 9.038], [7.171, 6.848, 5.53], [1.307, 4.058, 10.349], [4.387, 6.452, 9.44], [5.37, 4.519, 14.577], [8.861, 1.883, 12.496], [4.08, 9.15, 9.639], [9.335, 5.633, 10.791], [6.606, 9.975, 11.159], [1.708, 10.411, 6.813], [7.702, 8.119, 7.747], [9.097, 1.572, 5.44], [7.37, 2.773, 15.61], [2.407, 4.422, 11.475], [4.488, 10.1, 8.41], [6.295, 1.896, 7.553], [0.568, 8.229, 10.498], [2.673, 1.831, 10.576], [5.653, 8.899, 6.236], [4.717, 10.113, 6.801], [10.487, 3.394, 6.743], [4.607, 5.082, 13.25], [1.717, 8.013, 14.522], [2.608, 9.39, 14.394], [4.956, 5.708, 23.198], [1.103, 5.445, 19.608], [3.674, 6.056, 16.82], [6.394, 9.211, 21.671], [10.744, 2.298, 16.951], [0.463, 8.378, 15.483], [9.714, 9.087, 12.695], [5.741, 0.344, 19.067], [2.981, 7.914, 19.132], [3.758, 0.842, 15.373], [6.801, 2.17, 19.59], [6.58, 9.026, 19.622], [2.514, 5.71, 23.146], [1.144, 2.21, 21.666], [10.206, 9.21, 23.198], [5.28, 0.461, 21.38], [3.462, 5.939, 18.888], [4.29, 2.232, 16.77], [3.985, 9.661, 19.416], [10.528, 7.46, 21.383], [3.954, 9.357, 16.04], [5.281, 7.459, 21.384], [1.517, 7.222, 17.727], [10.53, 3.961, 21.382], [0.458, 9.002, 17.411], [2.514, 2.21, 23.139], [7.859, 7.011, 14.336], [9.06, 3.958, 22.775], [6.397, 2.21, 21.676], [7.607, 4.064, 18.823], [10.206, 5.709, 23.197], [7.628, 7.328, 19.0], [1.333, 9.226, 19.529], [5.28, 3.958, 21.383], [2.556, 0.457, 21.184], [8.611, 9.978, 14.988], [1.145, 5.711, 21.672], [2.514, 9.213, 23.144], [3.808, 3.957, 22.772], [7.765, 2.212, 23.154], [7.808, 3.955, 21.191], [6.631, 3.108, 17.045], [2.389, 4.005, 18.97], [10.337, 5.884, 18.127], [7.808, 0.465, 21.191], [2.369, 9.771, 17.311], [7.807, 7.459, 21.19], [4.955, 9.209, 23.195], [3.808, 0.458, 22.769], [8.954, 5.6, 19.479], [6.394, 5.708, 21.673], [9.226, 2.839, 18.421], [3.809, 7.458, 22.773], [7.764, 9.213, 23.144], [5.224, 0.145, 17.156], [2.558, 3.961, 21.185], [9.512, 7.862, 18.24], [9.059, 7.459, 22.774], [10.208, 2.208, 23.195], [10.528, 0.459, 21.38], [3.732, 4.094, 17.416], [2.275, 1.988, 17.314], [4.955, 2.207, 23.198], [4.167, 1.76, 18.917], [1.354, 2.266, 19.604], [2.445, 0.583, 18.984], [7.765, 5.711, 23.146], [5.452, 5.757, 15.701], [6.452, 5.708, 19.418], [2.557, 7.459, 21.189], [1.145, 9.21, 21.67], [9.06, 0.459, 22.774], [1.08, 0.859, 12.682], [8.237, 8.632, 13.733], [7.645, 0.229, 18.052], [7.059, 7.952, 17.091], [7.096, 9.894, 16.324], [7.297, 6.495, 15.947], [5.617, 9.311, 14.931], [5.574, 0.421, 13.738], [8.282, 5.438, 17.131], [4.276, 7.843, 17.411], [6.671, 1.385, 15.087], [4.432, 3.339, 15.081], [9.682, 0.932, 14.05], [8.847, 1.077, 19.273], [0.823, 1.38, 15.144], [4.336, 1.847, 11.354], [10.446, 0.487, 17.926], [6.92, 3.965, 14.529], [2.357, 0.801, 14.116], [0.878, 4.241, 17.364]]}, "run_times": ["melt and quench of 2 cells with the learned potential PET-MAD, 64 runs (164 atoms): 2,582 to 6,351 s each on 4 vCPUs (AMD EPYC, Intel Xeon).", "r²SCAN relaxation, 127 runs (164 atoms): 113 to 1,102 s each on 16 vCPUs (AMD EPYC, Intel Xeon).", "HSE06 single point, 4 runs (164 atoms): 692 to 893 s each on 16 vCPUs (AMD EPYC, Intel Xeon)."]}